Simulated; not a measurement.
{"series": "Trapped holes in amorphous In–Ga–Zn oxides with In:Ga = 1:3", "what_changes": "Zn's share of the cations, and the rate of cooling where the members' names differ in it", "about": "These values are gathered from the members' own records, and the series may have further members that aren't given here. A pair of members is compared in the methods that have both. The methods disagree on it if two put it in opposite orders, each by more than any stated margin, and it's otherwise too close to tell if one is within that margin. Signs are counted likewise. A percentage is null where the mean size is within the margin. Agreement between methods doesn't show that they're right.", "quantities": [{"quantity": "the mean over sites of the level (+2/0) from the conduction edge, in eV", "methods_and_checks": ["Plane-wave PAW DFT in our DFT code, in periodic amorphous cells of about 72 metal atoms that a learned potential quenched and r²SCAN relaxed. r²SCAN found the structures, and the hybrids are single points there. DD-PBE0 has 1/ε∞ of exact exchange, and HISS is a double range-separated hybrid. Each site is an O that was chosen for having the largest share of its cell's highest filled level in r²SCAN. \"HSE06, relaxed\" is no single point, but has each structure converged again in HSE06. At each charge DFT relaxed starting structures about the site. Where a first round of those gave a form of the wanted sort, with an even number of electrons, a learned potential proposed more. The lowest form of that sort was taken, which needn't be the lowest in the cell. Where hops were searched, it then settled, step by step, into any lower minimum that it reaches with its charge kept, either over less than 0.2 eV or, if that minimum is no hop away, by a way no higher than its lowest hop. The film wasn't annealed about it. No atom comes or goes, and charge 0 is the perfect film. At +2 two O are bonded, as a peroxide. The first starts lay within about 3.5 Å of the chosen O, and were followed wherever they relaxed to. At +1 one hole is trapped, within 4.2 Å of the chosen O, and may lie on other atoms. A single hole counts as trapped if two atoms have at least 0.45 of its spin in r²SCAN, by Hirshfeld's moments. r²SCAN tends to spread a hole, and to distort the film too little about it. It may find none where a hybrid would, and the hybrids' single points may bind one too weakly. That, or a missed form, would make the correlation energy U too low. So a hole was also relaxed in HSE06 directly, with the metals pushed back from one O near the defect, and the spin set there. It began from r²SCAN's lowest minimum, or from the form with no hole, and r²SCAN's starts may include its result. In \"HSE06, relaxed\", levels and comparisons between sites take the lower of the two forms, unless that hole went over 4.2 Å away. Where it's over 0.1 eV the lower, those comparisons leave out the other methods' values that involve this charge, as a film's means always do. They leave out those values in every method where HSE06's hole didn't stay at the defect, and r²SCAN's lies over 0.2 eV above one that spread or went elsewhere. A formation energy has the Fermi level at the same method's conduction edge and has Kumagai and Oba's correction for a charge's images. A level (q/q′) is the Fermi level at which those charges' lowest forms tie. Unless they say otherwise, levels are counted from the same method's conduction edge in the perfect cell, with its atoms at rest, so a positive one is in the band. The valence edge is that cell's highest filled level, and a level under it means that the holes would rather be in the band. Two charges' forms may lie at different places, and what is calculated from both then includes the energy of that move. A site that has no such form, as one that traps nothing, has no value. Two sites that lead to one form count once. The methods share their sites, so they can agree on a difference that is only the sites' scatter. At 30 sites of ten such defects in three compositions, r²SCAN's search was repeated with up to twice the starts and other random shakes. Of their 55 forms, 51 kept their energy within 0.05 eV. The other four differed by 0.3 to 0.5 eV (20 to 35% of r²SCAN's mean gap), two each way, so a search can miss a lower form. In cells four times as large, relaxed again in r²SCAN at the lower cutoff and with no new search, 55 formation energies moved by 0.13 eV, and 39 levels by 0.12 (root mean squares; both about 9% of that gap). Those of charged added O, of two holes and of two trapped electrons moved by up to 0.5. One lone hole spread further there. At the same structures, 16 r²SCAN levels differed in VASP by 0.04 eV, and 47 formation energies by 0.08 (root mean squares; 3 and 6% of that gap). From each method's conduction edge, 27 two-electron levels of added O, and of N, F or Cl in an O's place, lay on average 0.60 eV higher in r²SCAN than in the RPA with G₀W₀'s edge, and 0.42 higher in HSE06 (20 and 14% of G₀W₀'s gap). DD-PBE0's and HISS's differed from the RPA's by 2 and 4% of it (root mean squares). No energy or level of this defect in an amorphous film was compared with a measurement, so those and their trends with composition are unchecked. We found no sound measured energy of a peroxide of In, Ga or Zn. In crystals, the enthalpies of making Li₂O₂, SrO₂ and BaO₂ from their metals' oxides and O₂ were compared with measured ones, at 298 K and with r²SCAN's harmonic modes. HSE06's were too high by 0.29 eV for each added O (a root mean square; 49% of their size), which misses our bar of 0.2 eV, DD-PBE0's by 49%, HISS's by 41% and r²SCAN's by 27%. HSE06's changes between metals were off by 17% of the measured changes, within our bar of 50%. In crystalline β-Ga₂O₃ a spin resonance is put down to a hole that traps itself on one O, though that is disputed. r²SCAN's search found none there, which is a miss. HSE06's direct relaxation was added after that, and so doesn't count, but traps one, with its level 0.14 eV (3% of the gap) over the valence edge. HSE06's gap of amorphous InGaZnO₄ is 21% under measured ones, and DD-PBE0's and HISS's are 8 to 9% over."], "members": [{"member": "In:Ga:Zn = 1:3:2, cooled at 10 K/ps", "note": "Over 8 of 8 sites, with a standard error of about 0.06.", "r²SCAN": -1.89, "HSE06": -2.12, "DD-PBE0": -2.62, "HISS": -2.61, "HSE06, relaxed": -2.14}, {"member": "In:Ga:Zn = 1:3:6, cooled at 10 K/ps", "note": "Over 8 of 8 sites, with a standard error of about 0.08.", "r²SCAN": -1.74, "HSE06": -1.99, "DD-PBE0": -2.45, "HISS": -2.44, "HSE06, relaxed": -2.0}], "agreement": {"margin": 0.12, "all methods": {"on_each_member's_sign": {"agree": 2, "disagree": 0}, "on_each_pair's_order": {"agree": 1, "disagree": 0}}, "HSE06 against r²SCAN": {"on_each_member's_sign": {"agree": 2, "disagree": 0}, "on_each_pair's_order": {"agree": 1, "disagree": 0}, "mean_difference": -0.24, "mean_absolute_difference_as_percent_of_the_mean_size": 13.2, "mean_absolute_difference_in_changes_between_members_as_percent_of_their_mean_size": 13.3}, "DD-PBE0 against r²SCAN": {"on_each_member's_sign": {"agree": 2, "disagree": 0}, "on_each_pair's_order": {"agree": 1, "disagree": 0}, "mean_difference": -0.72, "mean_absolute_difference_as_percent_of_the_mean_size": 39.7, "mean_absolute_difference_in_changes_between_members_as_percent_of_their_mean_size": 13.3}, "HISS against r²SCAN": {"on_each_member's_sign": {"agree": 2, "disagree": 0}, "on_each_pair's_order": {"agree": 1, "disagree": 0}, "mean_difference": -0.71, "mean_absolute_difference_as_percent_of_the_mean_size": 39.1, "mean_absolute_difference_in_changes_between_members_as_percent_of_their_mean_size": 13.3}, "HSE06, relaxed against r²SCAN": {"on_each_member's_sign": {"agree": 2, "disagree": 0}, "on_each_pair's_order": {"agree": 1, "disagree": 0}, "mean_difference": -0.255, "mean_absolute_difference_as_percent_of_the_mean_size": 14.0, "mean_absolute_difference_in_changes_between_members_as_percent_of_their_mean_size": 6.7}}}, {"quantity": "the mean over sites of the level (+2/+1) from the conduction edge, in eV", "methods_and_checks": ["Plane-wave PAW DFT in our DFT code, in periodic amorphous cells of about 72 metal atoms that a learned potential quenched and r²SCAN relaxed. r²SCAN found the structures, and the hybrids are single points there. DD-PBE0 has 1/ε∞ of exact exchange, and HISS is a double range-separated hybrid. Each site is an O that was chosen for having the largest share of its cell's highest filled level in r²SCAN. \"HSE06, relaxed\" is no single point, but has each structure converged again in HSE06. At each charge DFT relaxed starting structures about the site. Where a first round of those gave a form of the wanted sort, with an even number of electrons, a learned potential proposed more. The lowest form of that sort was taken, which needn't be the lowest in the cell. Where hops were searched, it then settled, step by step, into any lower minimum that it reaches with its charge kept, either over less than 0.2 eV or, if that minimum is no hop away, by a way no higher than its lowest hop. The film wasn't annealed about it. No atom comes or goes, and charge 0 is the perfect film. At +2 two O are bonded, as a peroxide. The first starts lay within about 3.5 Å of the chosen O, and were followed wherever they relaxed to. At +1 one hole is trapped, within 4.2 Å of the chosen O, and may lie on other atoms. A single hole counts as trapped if two atoms have at least 0.45 of its spin in r²SCAN, by Hirshfeld's moments. r²SCAN tends to spread a hole, and to distort the film too little about it. It may find none where a hybrid would, and the hybrids' single points may bind one too weakly. That, or a missed form, would make the correlation energy U too low. So a hole was also relaxed in HSE06 directly, with the metals pushed back from one O near the defect, and the spin set there. It began from r²SCAN's lowest minimum, or from the form with no hole, and r²SCAN's starts may include its result. In \"HSE06, relaxed\", levels and comparisons between sites take the lower of the two forms, unless that hole went over 4.2 Å away. Where it's over 0.1 eV the lower, those comparisons leave out the other methods' values that involve this charge, as a film's means always do. They leave out those values in every method where HSE06's hole didn't stay at the defect, and r²SCAN's lies over 0.2 eV above one that spread or went elsewhere. A formation energy has the Fermi level at the same method's conduction edge and has Kumagai and Oba's correction for a charge's images. A level (q/q′) is the Fermi level at which those charges' lowest forms tie. Unless they say otherwise, levels are counted from the same method's conduction edge in the perfect cell, with its atoms at rest, so a positive one is in the band. The valence edge is that cell's highest filled level, and a level under it means that the holes would rather be in the band. Two charges' forms may lie at different places, and what is calculated from both then includes the energy of that move. A site that has no such form, as one that traps nothing, has no value. Two sites that lead to one form count once. The methods share their sites, so they can agree on a difference that is only the sites' scatter. At 30 sites of ten such defects in three compositions, r²SCAN's search was repeated with up to twice the starts and other random shakes. Of their 55 forms, 51 kept their energy within 0.05 eV. The other four differed by 0.3 to 0.5 eV (20 to 35% of r²SCAN's mean gap), two each way, so a search can miss a lower form. In cells four times as large, relaxed again in r²SCAN at the lower cutoff and with no new search, 55 formation energies moved by 0.13 eV, and 39 levels by 0.12 (root mean squares; both about 9% of that gap). Those of charged added O, of two holes and of two trapped electrons moved by up to 0.5. One lone hole spread further there. At the same structures, 16 r²SCAN levels differed in VASP by 0.04 eV, and 47 formation energies by 0.08 (root mean squares; 3 and 6% of that gap). From each method's conduction edge, 27 two-electron levels of added O, and of N, F or Cl in an O's place, lay on average 0.60 eV higher in r²SCAN than in the RPA with G₀W₀'s edge, and 0.42 higher in HSE06 (20 and 14% of G₀W₀'s gap). DD-PBE0's and HISS's differed from the RPA's by 2 and 4% of it (root mean squares). No energy or level of this defect in an amorphous film was compared with a measurement, so those and their trends with composition are unchecked. We found no sound measured energy of a peroxide of In, Ga or Zn. In crystals, the enthalpies of making Li₂O₂, SrO₂ and BaO₂ from their metals' oxides and O₂ were compared with measured ones, at 298 K and with r²SCAN's harmonic modes. HSE06's were too high by 0.29 eV for each added O (a root mean square; 49% of their size), which misses our bar of 0.2 eV, DD-PBE0's by 49%, HISS's by 41% and r²SCAN's by 27%. HSE06's changes between metals were off by 17% of the measured changes, within our bar of 50%. In crystalline β-Ga₂O₃ a spin resonance is put down to a hole that traps itself on one O, though that is disputed. r²SCAN's search found none there, which is a miss. HSE06's direct relaxation was added after that, and so doesn't count, but traps one, with its level 0.14 eV (3% of the gap) over the valence edge. HSE06's gap of amorphous InGaZnO₄ is 21% under measured ones, and DD-PBE0's and HISS's are 8 to 9% over."], "members": [{"member": "In:Ga:Zn = 1:3:2, cooled at 10 K/ps", "note": "Over 8 of 8 sites, with a standard error of about 0.07.", "HSE06, relaxed": -1.93}, {"member": "In:Ga:Zn = 1:3:6, cooled at 10 K/ps", "note": "Over 8 of 8 sites, with a standard error of about 0.14.", "HSE06, relaxed": -1.75}]}, {"quantity": "the mean over sites of the level (+1/0) from the conduction edge, in eV", "methods_and_checks": ["Plane-wave PAW DFT in our DFT code, in periodic amorphous cells of about 72 metal atoms that a learned potential quenched and r²SCAN relaxed. r²SCAN found the structures, and the hybrids are single points there. DD-PBE0 has 1/ε∞ of exact exchange, and HISS is a double range-separated hybrid. Each site is an O that was chosen for having the largest share of its cell's highest filled level in r²SCAN. \"HSE06, relaxed\" is no single point, but has each structure converged again in HSE06. At each charge DFT relaxed starting structures about the site. Where a first round of those gave a form of the wanted sort, with an even number of electrons, a learned potential proposed more. The lowest form of that sort was taken, which needn't be the lowest in the cell. Where hops were searched, it then settled, step by step, into any lower minimum that it reaches with its charge kept, either over less than 0.2 eV or, if that minimum is no hop away, by a way no higher than its lowest hop. The film wasn't annealed about it. No atom comes or goes, and charge 0 is the perfect film. At +2 two O are bonded, as a peroxide. The first starts lay within about 3.5 Å of the chosen O, and were followed wherever they relaxed to. At +1 one hole is trapped, within 4.2 Å of the chosen O, and may lie on other atoms. A single hole counts as trapped if two atoms have at least 0.45 of its spin in r²SCAN, by Hirshfeld's moments. r²SCAN tends to spread a hole, and to distort the film too little about it. It may find none where a hybrid would, and the hybrids' single points may bind one too weakly. That, or a missed form, would make the correlation energy U too low. So a hole was also relaxed in HSE06 directly, with the metals pushed back from one O near the defect, and the spin set there. It began from r²SCAN's lowest minimum, or from the form with no hole, and r²SCAN's starts may include its result. In \"HSE06, relaxed\", levels and comparisons between sites take the lower of the two forms, unless that hole went over 4.2 Å away. Where it's over 0.1 eV the lower, those comparisons leave out the other methods' values that involve this charge, as a film's means always do. They leave out those values in every method where HSE06's hole didn't stay at the defect, and r²SCAN's lies over 0.2 eV above one that spread or went elsewhere. A formation energy has the Fermi level at the same method's conduction edge and has Kumagai and Oba's correction for a charge's images. A level (q/q′) is the Fermi level at which those charges' lowest forms tie. Unless they say otherwise, levels are counted from the same method's conduction edge in the perfect cell, with its atoms at rest, so a positive one is in the band. The valence edge is that cell's highest filled level, and a level under it means that the holes would rather be in the band. Two charges' forms may lie at different places, and what is calculated from both then includes the energy of that move. A site that has no such form, as one that traps nothing, has no value. Two sites that lead to one form count once. The methods share their sites, so they can agree on a difference that is only the sites' scatter. At 30 sites of ten such defects in three compositions, r²SCAN's search was repeated with up to twice the starts and other random shakes. Of their 55 forms, 51 kept their energy within 0.05 eV. The other four differed by 0.3 to 0.5 eV (20 to 35% of r²SCAN's mean gap), two each way, so a search can miss a lower form. In cells four times as large, relaxed again in r²SCAN at the lower cutoff and with no new search, 55 formation energies moved by 0.13 eV, and 39 levels by 0.12 (root mean squares; both about 9% of that gap). Those of charged added O, of two holes and of two trapped electrons moved by up to 0.5. One lone hole spread further there. At the same structures, 16 r²SCAN levels differed in VASP by 0.04 eV, and 47 formation energies by 0.08 (root mean squares; 3 and 6% of that gap). From each method's conduction edge, 27 two-electron levels of added O, and of N, F or Cl in an O's place, lay on average 0.60 eV higher in r²SCAN than in the RPA with G₀W₀'s edge, and 0.42 higher in HSE06 (20 and 14% of G₀W₀'s gap). DD-PBE0's and HISS's differed from the RPA's by 2 and 4% of it (root mean squares). No energy or level of this defect in an amorphous film was compared with a measurement, so those and their trends with composition are unchecked. We found no sound measured energy of a peroxide of In, Ga or Zn. In crystals, the enthalpies of making Li₂O₂, SrO₂ and BaO₂ from their metals' oxides and O₂ were compared with measured ones, at 298 K and with r²SCAN's harmonic modes. HSE06's were too high by 0.29 eV for each added O (a root mean square; 49% of their size), which misses our bar of 0.2 eV, DD-PBE0's by 49%, HISS's by 41% and r²SCAN's by 27%. HSE06's changes between metals were off by 17% of the measured changes, within our bar of 50%. In crystalline β-Ga₂O₃ a spin resonance is put down to a hole that traps itself on one O, though that is disputed. r²SCAN's search found none there, which is a miss. HSE06's direct relaxation was added after that, and so doesn't count, but traps one, with its level 0.14 eV (3% of the gap) over the valence edge. HSE06's gap of amorphous InGaZnO₄ is 21% under measured ones, and DD-PBE0's and HISS's are 8 to 9% over."], "members": [{"member": "In:Ga:Zn = 1:3:2, cooled at 10 K/ps", "note": "Over 8 of 8 sites, with a standard error of about 0.08.", "HSE06, relaxed": -2.36}, {"member": "In:Ga:Zn = 1:3:6, cooled at 10 K/ps", "note": "Over 8 of 8 sites, with a standard error of about 0.06.", "HSE06, relaxed": -2.24}]}, {"quantity": "the mean over sites of the level (+2/0) over the valence edge, in eV", "methods_and_checks": ["Plane-wave PAW DFT in our DFT code, in periodic amorphous cells of about 72 metal atoms that a learned potential quenched and r²SCAN relaxed. r²SCAN found the structures, and the hybrids are single points there. DD-PBE0 has 1/ε∞ of exact exchange, and HISS is a double range-separated hybrid. Each site is an O that was chosen for having the largest share of its cell's highest filled level in r²SCAN. \"HSE06, relaxed\" is no single point, but has each structure converged again in HSE06. At each charge DFT relaxed starting structures about the site. Where a first round of those gave a form of the wanted sort, with an even number of electrons, a learned potential proposed more. The lowest form of that sort was taken, which needn't be the lowest in the cell. Where hops were searched, it then settled, step by step, into any lower minimum that it reaches with its charge kept, either over less than 0.2 eV or, if that minimum is no hop away, by a way no higher than its lowest hop. The film wasn't annealed about it. No atom comes or goes, and charge 0 is the perfect film. At +2 two O are bonded, as a peroxide. The first starts lay within about 3.5 Å of the chosen O, and were followed wherever they relaxed to. At +1 one hole is trapped, within 4.2 Å of the chosen O, and may lie on other atoms. A single hole counts as trapped if two atoms have at least 0.45 of its spin in r²SCAN, by Hirshfeld's moments. r²SCAN tends to spread a hole, and to distort the film too little about it. It may find none where a hybrid would, and the hybrids' single points may bind one too weakly. That, or a missed form, would make the correlation energy U too low. So a hole was also relaxed in HSE06 directly, with the metals pushed back from one O near the defect, and the spin set there. It began from r²SCAN's lowest minimum, or from the form with no hole, and r²SCAN's starts may include its result. In \"HSE06, relaxed\", levels and comparisons between sites take the lower of the two forms, unless that hole went over 4.2 Å away. Where it's over 0.1 eV the lower, those comparisons leave out the other methods' values that involve this charge, as a film's means always do. They leave out those values in every method where HSE06's hole didn't stay at the defect, and r²SCAN's lies over 0.2 eV above one that spread or went elsewhere. A formation energy has the Fermi level at the same method's conduction edge and has Kumagai and Oba's correction for a charge's images. A level (q/q′) is the Fermi level at which those charges' lowest forms tie. Unless they say otherwise, levels are counted from the same method's conduction edge in the perfect cell, with its atoms at rest, so a positive one is in the band. The valence edge is that cell's highest filled level, and a level under it means that the holes would rather be in the band. Two charges' forms may lie at different places, and what is calculated from both then includes the energy of that move. A site that has no such form, as one that traps nothing, has no value. Two sites that lead to one form count once. The methods share their sites, so they can agree on a difference that is only the sites' scatter. At 30 sites of ten such defects in three compositions, r²SCAN's search was repeated with up to twice the starts and other random shakes. Of their 55 forms, 51 kept their energy within 0.05 eV. The other four differed by 0.3 to 0.5 eV (20 to 35% of r²SCAN's mean gap), two each way, so a search can miss a lower form. In cells four times as large, relaxed again in r²SCAN at the lower cutoff and with no new search, 55 formation energies moved by 0.13 eV, and 39 levels by 0.12 (root mean squares; both about 9% of that gap). Those of charged added O, of two holes and of two trapped electrons moved by up to 0.5. One lone hole spread further there. At the same structures, 16 r²SCAN levels differed in VASP by 0.04 eV, and 47 formation energies by 0.08 (root mean squares; 3 and 6% of that gap). From each method's conduction edge, 27 two-electron levels of added O, and of N, F or Cl in an O's place, lay on average 0.60 eV higher in r²SCAN than in the RPA with G₀W₀'s edge, and 0.42 higher in HSE06 (20 and 14% of G₀W₀'s gap). DD-PBE0's and HISS's differed from the RPA's by 2 and 4% of it (root mean squares). No energy or level of this defect in an amorphous film was compared with a measurement, so those and their trends with composition are unchecked. We found no sound measured energy of a peroxide of In, Ga or Zn. In crystals, the enthalpies of making Li₂O₂, SrO₂ and BaO₂ from their metals' oxides and O₂ were compared with measured ones, at 298 K and with r²SCAN's harmonic modes. HSE06's were too high by 0.29 eV for each added O (a root mean square; 49% of their size), which misses our bar of 0.2 eV, DD-PBE0's by 49%, HISS's by 41% and r²SCAN's by 27%. HSE06's changes between metals were off by 17% of the measured changes, within our bar of 50%. In crystalline β-Ga₂O₃ a spin resonance is put down to a hole that traps itself on one O, though that is disputed. r²SCAN's search found none there, which is a miss. HSE06's direct relaxation was added after that, and so doesn't count, but traps one, with its level 0.14 eV (3% of the gap) over the valence edge. HSE06's gap of amorphous InGaZnO₄ is 21% under measured ones, and DD-PBE0's and HISS's are 8 to 9% over."], "members": [{"member": "In:Ga:Zn = 1:3:2, cooled at 10 K/ps", "note": "Over 8 of 8 sites, with a standard error of about 0.06.", "r²SCAN": -0.22, "HSE06": 0.71, "DD-PBE0": 1.35, "HISS": 1.16, "HSE06, relaxed": 0.75}, {"member": "In:Ga:Zn = 1:3:6, cooled at 10 K/ps", "note": "Over 8 of 8 sites, with a standard error of about 0.10.", "r²SCAN": -0.31, "HSE06": 0.64, "DD-PBE0": 1.24, "HISS": 1.08, "HSE06, relaxed": 0.67}], "agreement": {"margin": 0.14, "all methods": {"on_each_member's_sign": {"agree": 0, "disagree": 2}, "on_each_pair's_order": {"agree": 0, "disagree": 0, "too_close_to_tell": 1}}, "HSE06 against r²SCAN": {"on_each_member's_sign": {"agree": 0, "disagree": 2}, "on_each_pair's_order": {"agree": 0, "disagree": 0, "too_close_to_tell": 1}, "mean_difference": 0.94, "mean_absolute_difference_as_percent_of_the_mean_size": 354.7, "mean_absolute_difference_in_changes_between_members_as_percent_of_their_mean_size": null}, "DD-PBE0 against r²SCAN": {"on_each_member's_sign": {"agree": 0, "disagree": 2}, "on_each_pair's_order": {"agree": 0, "disagree": 0, "too_close_to_tell": 1}, "mean_difference": 1.56, "mean_absolute_difference_as_percent_of_the_mean_size": 588.7, "mean_absolute_difference_in_changes_between_members_as_percent_of_their_mean_size": null}, "HISS against r²SCAN": {"on_each_member's_sign": {"agree": 0, "disagree": 2}, "on_each_pair's_order": {"agree": 0, "disagree": 0, "too_close_to_tell": 1}, "mean_difference": 1.39, "mean_absolute_difference_as_percent_of_the_mean_size": 522.6, "mean_absolute_difference_in_changes_between_members_as_percent_of_their_mean_size": null}, "HSE06, relaxed against r²SCAN": {"on_each_member's_sign": {"agree": 0, "disagree": 2}, "on_each_pair's_order": {"agree": 0, "disagree": 0, "too_close_to_tell": 1}, "mean_difference": 0.975, "mean_absolute_difference_as_percent_of_the_mean_size": 367.9, "mean_absolute_difference_in_changes_between_members_as_percent_of_their_mean_size": null}}}, {"quantity": "the mean over sites of the level (+2/+1) over the valence edge, in eV", "methods_and_checks": ["Plane-wave PAW DFT in our DFT code, in periodic amorphous cells of about 72 metal atoms that a learned potential quenched and r²SCAN relaxed. r²SCAN found the structures, and the hybrids are single points there. DD-PBE0 has 1/ε∞ of exact exchange, and HISS is a double range-separated hybrid. Each site is an O that was chosen for having the largest share of its cell's highest filled level in r²SCAN. \"HSE06, relaxed\" is no single point, but has each structure converged again in HSE06. At each charge DFT relaxed starting structures about the site. Where a first round of those gave a form of the wanted sort, with an even number of electrons, a learned potential proposed more. The lowest form of that sort was taken, which needn't be the lowest in the cell. Where hops were searched, it then settled, step by step, into any lower minimum that it reaches with its charge kept, either over less than 0.2 eV or, if that minimum is no hop away, by a way no higher than its lowest hop. The film wasn't annealed about it. No atom comes or goes, and charge 0 is the perfect film. At +2 two O are bonded, as a peroxide. The first starts lay within about 3.5 Å of the chosen O, and were followed wherever they relaxed to. At +1 one hole is trapped, within 4.2 Å of the chosen O, and may lie on other atoms. A single hole counts as trapped if two atoms have at least 0.45 of its spin in r²SCAN, by Hirshfeld's moments. r²SCAN tends to spread a hole, and to distort the film too little about it. It may find none where a hybrid would, and the hybrids' single points may bind one too weakly. That, or a missed form, would make the correlation energy U too low. So a hole was also relaxed in HSE06 directly, with the metals pushed back from one O near the defect, and the spin set there. It began from r²SCAN's lowest minimum, or from the form with no hole, and r²SCAN's starts may include its result. In \"HSE06, relaxed\", levels and comparisons between sites take the lower of the two forms, unless that hole went over 4.2 Å away. Where it's over 0.1 eV the lower, those comparisons leave out the other methods' values that involve this charge, as a film's means always do. They leave out those values in every method where HSE06's hole didn't stay at the defect, and r²SCAN's lies over 0.2 eV above one that spread or went elsewhere. A formation energy has the Fermi level at the same method's conduction edge and has Kumagai and Oba's correction for a charge's images. A level (q/q′) is the Fermi level at which those charges' lowest forms tie. Unless they say otherwise, levels are counted from the same method's conduction edge in the perfect cell, with its atoms at rest, so a positive one is in the band. The valence edge is that cell's highest filled level, and a level under it means that the holes would rather be in the band. Two charges' forms may lie at different places, and what is calculated from both then includes the energy of that move. A site that has no such form, as one that traps nothing, has no value. Two sites that lead to one form count once. The methods share their sites, so they can agree on a difference that is only the sites' scatter. At 30 sites of ten such defects in three compositions, r²SCAN's search was repeated with up to twice the starts and other random shakes. Of their 55 forms, 51 kept their energy within 0.05 eV. The other four differed by 0.3 to 0.5 eV (20 to 35% of r²SCAN's mean gap), two each way, so a search can miss a lower form. In cells four times as large, relaxed again in r²SCAN at the lower cutoff and with no new search, 55 formation energies moved by 0.13 eV, and 39 levels by 0.12 (root mean squares; both about 9% of that gap). Those of charged added O, of two holes and of two trapped electrons moved by up to 0.5. One lone hole spread further there. At the same structures, 16 r²SCAN levels differed in VASP by 0.04 eV, and 47 formation energies by 0.08 (root mean squares; 3 and 6% of that gap). From each method's conduction edge, 27 two-electron levels of added O, and of N, F or Cl in an O's place, lay on average 0.60 eV higher in r²SCAN than in the RPA with G₀W₀'s edge, and 0.42 higher in HSE06 (20 and 14% of G₀W₀'s gap). DD-PBE0's and HISS's differed from the RPA's by 2 and 4% of it (root mean squares). No energy or level of this defect in an amorphous film was compared with a measurement, so those and their trends with composition are unchecked. We found no sound measured energy of a peroxide of In, Ga or Zn. In crystals, the enthalpies of making Li₂O₂, SrO₂ and BaO₂ from their metals' oxides and O₂ were compared with measured ones, at 298 K and with r²SCAN's harmonic modes. HSE06's were too high by 0.29 eV for each added O (a root mean square; 49% of their size), which misses our bar of 0.2 eV, DD-PBE0's by 49%, HISS's by 41% and r²SCAN's by 27%. HSE06's changes between metals were off by 17% of the measured changes, within our bar of 50%. In crystalline β-Ga₂O₃ a spin resonance is put down to a hole that traps itself on one O, though that is disputed. r²SCAN's search found none there, which is a miss. HSE06's direct relaxation was added after that, and so doesn't count, but traps one, with its level 0.14 eV (3% of the gap) over the valence edge. HSE06's gap of amorphous InGaZnO₄ is 21% under measured ones, and DD-PBE0's and HISS's are 8 to 9% over."], "members": [{"member": "In:Ga:Zn = 1:3:2, cooled at 10 K/ps", "note": "Over 8 of 8 sites, with a standard error of about 0.07.", "HSE06, relaxed": 0.96}, {"member": "In:Ga:Zn = 1:3:6, cooled at 10 K/ps", "note": "Over 8 of 8 sites, with a standard error of about 0.16.", "HSE06, relaxed": 0.91}]}, {"quantity": "the mean over sites of the level (+1/0) over the valence edge, in eV", "methods_and_checks": ["Plane-wave PAW DFT in our DFT code, in periodic amorphous cells of about 72 metal atoms that a learned potential quenched and r²SCAN relaxed. r²SCAN found the structures, and the hybrids are single points there. DD-PBE0 has 1/ε∞ of exact exchange, and HISS is a double range-separated hybrid. Each site is an O that was chosen for having the largest share of its cell's highest filled level in r²SCAN. \"HSE06, relaxed\" is no single point, but has each structure converged again in HSE06. At each charge DFT relaxed starting structures about the site. Where a first round of those gave a form of the wanted sort, with an even number of electrons, a learned potential proposed more. The lowest form of that sort was taken, which needn't be the lowest in the cell. Where hops were searched, it then settled, step by step, into any lower minimum that it reaches with its charge kept, either over less than 0.2 eV or, if that minimum is no hop away, by a way no higher than its lowest hop. The film wasn't annealed about it. No atom comes or goes, and charge 0 is the perfect film. At +2 two O are bonded, as a peroxide. The first starts lay within about 3.5 Å of the chosen O, and were followed wherever they relaxed to. At +1 one hole is trapped, within 4.2 Å of the chosen O, and may lie on other atoms. A single hole counts as trapped if two atoms have at least 0.45 of its spin in r²SCAN, by Hirshfeld's moments. r²SCAN tends to spread a hole, and to distort the film too little about it. It may find none where a hybrid would, and the hybrids' single points may bind one too weakly. That, or a missed form, would make the correlation energy U too low. So a hole was also relaxed in HSE06 directly, with the metals pushed back from one O near the defect, and the spin set there. It began from r²SCAN's lowest minimum, or from the form with no hole, and r²SCAN's starts may include its result. In \"HSE06, relaxed\", levels and comparisons between sites take the lower of the two forms, unless that hole went over 4.2 Å away. Where it's over 0.1 eV the lower, those comparisons leave out the other methods' values that involve this charge, as a film's means always do. They leave out those values in every method where HSE06's hole didn't stay at the defect, and r²SCAN's lies over 0.2 eV above one that spread or went elsewhere. A formation energy has the Fermi level at the same method's conduction edge and has Kumagai and Oba's correction for a charge's images. A level (q/q′) is the Fermi level at which those charges' lowest forms tie. Unless they say otherwise, levels are counted from the same method's conduction edge in the perfect cell, with its atoms at rest, so a positive one is in the band. The valence edge is that cell's highest filled level, and a level under it means that the holes would rather be in the band. Two charges' forms may lie at different places, and what is calculated from both then includes the energy of that move. A site that has no such form, as one that traps nothing, has no value. Two sites that lead to one form count once. The methods share their sites, so they can agree on a difference that is only the sites' scatter. At 30 sites of ten such defects in three compositions, r²SCAN's search was repeated with up to twice the starts and other random shakes. Of their 55 forms, 51 kept their energy within 0.05 eV. The other four differed by 0.3 to 0.5 eV (20 to 35% of r²SCAN's mean gap), two each way, so a search can miss a lower form. In cells four times as large, relaxed again in r²SCAN at the lower cutoff and with no new search, 55 formation energies moved by 0.13 eV, and 39 levels by 0.12 (root mean squares; both about 9% of that gap). Those of charged added O, of two holes and of two trapped electrons moved by up to 0.5. One lone hole spread further there. At the same structures, 16 r²SCAN levels differed in VASP by 0.04 eV, and 47 formation energies by 0.08 (root mean squares; 3 and 6% of that gap). From each method's conduction edge, 27 two-electron levels of added O, and of N, F or Cl in an O's place, lay on average 0.60 eV higher in r²SCAN than in the RPA with G₀W₀'s edge, and 0.42 higher in HSE06 (20 and 14% of G₀W₀'s gap). DD-PBE0's and HISS's differed from the RPA's by 2 and 4% of it (root mean squares). No energy or level of this defect in an amorphous film was compared with a measurement, so those and their trends with composition are unchecked. We found no sound measured energy of a peroxide of In, Ga or Zn. In crystals, the enthalpies of making Li₂O₂, SrO₂ and BaO₂ from their metals' oxides and O₂ were compared with measured ones, at 298 K and with r²SCAN's harmonic modes. HSE06's were too high by 0.29 eV for each added O (a root mean square; 49% of their size), which misses our bar of 0.2 eV, DD-PBE0's by 49%, HISS's by 41% and r²SCAN's by 27%. HSE06's changes between metals were off by 17% of the measured changes, within our bar of 50%. In crystalline β-Ga₂O₃ a spin resonance is put down to a hole that traps itself on one O, though that is disputed. r²SCAN's search found none there, which is a miss. HSE06's direct relaxation was added after that, and so doesn't count, but traps one, with its level 0.14 eV (3% of the gap) over the valence edge. HSE06's gap of amorphous InGaZnO₄ is 21% under measured ones, and DD-PBE0's and HISS's are 8 to 9% over."], "members": [{"member": "In:Ga:Zn = 1:3:2, cooled at 10 K/ps", "note": "Over 8 of 8 sites, with a standard error of about 0.08.", "HSE06, relaxed": 0.54}, {"member": "In:Ga:Zn = 1:3:6, cooled at 10 K/ps", "note": "Over 8 of 8 sites, with a standard error of about 0.05.", "HSE06, relaxed": 0.42}]}, {"quantity": "the mean over sites of the correlation energy U, which is the second electron's level less the first's, in eV", "methods_and_checks": ["Plane-wave PAW DFT in our DFT code, in periodic amorphous cells of about 72 metal atoms that a learned potential quenched and r²SCAN relaxed. r²SCAN found the structures, and the hybrids are single points there. DD-PBE0 has 1/ε∞ of exact exchange, and HISS is a double range-separated hybrid. Each site is an O that was chosen for having the largest share of its cell's highest filled level in r²SCAN. \"HSE06, relaxed\" is no single point, but has each structure converged again in HSE06. At each charge DFT relaxed starting structures about the site. Where a first round of those gave a form of the wanted sort, with an even number of electrons, a learned potential proposed more. The lowest form of that sort was taken, which needn't be the lowest in the cell. Where hops were searched, it then settled, step by step, into any lower minimum that it reaches with its charge kept, either over less than 0.2 eV or, if that minimum is no hop away, by a way no higher than its lowest hop. The film wasn't annealed about it. No atom comes or goes, and charge 0 is the perfect film. At +2 two O are bonded, as a peroxide. The first starts lay within about 3.5 Å of the chosen O, and were followed wherever they relaxed to. At +1 one hole is trapped, within 4.2 Å of the chosen O, and may lie on other atoms. A single hole counts as trapped if two atoms have at least 0.45 of its spin in r²SCAN, by Hirshfeld's moments. r²SCAN tends to spread a hole, and to distort the film too little about it. It may find none where a hybrid would, and the hybrids' single points may bind one too weakly. That, or a missed form, would make the correlation energy U too low. So a hole was also relaxed in HSE06 directly, with the metals pushed back from one O near the defect, and the spin set there. It began from r²SCAN's lowest minimum, or from the form with no hole, and r²SCAN's starts may include its result. In \"HSE06, relaxed\", levels and comparisons between sites take the lower of the two forms, unless that hole went over 4.2 Å away. Where it's over 0.1 eV the lower, those comparisons leave out the other methods' values that involve this charge, as a film's means always do. They leave out those values in every method where HSE06's hole didn't stay at the defect, and r²SCAN's lies over 0.2 eV above one that spread or went elsewhere. A formation energy has the Fermi level at the same method's conduction edge and has Kumagai and Oba's correction for a charge's images. A level (q/q′) is the Fermi level at which those charges' lowest forms tie. Unless they say otherwise, levels are counted from the same method's conduction edge in the perfect cell, with its atoms at rest, so a positive one is in the band. The valence edge is that cell's highest filled level, and a level under it means that the holes would rather be in the band. Two charges' forms may lie at different places, and what is calculated from both then includes the energy of that move. A site that has no such form, as one that traps nothing, has no value. Two sites that lead to one form count once. The methods share their sites, so they can agree on a difference that is only the sites' scatter. At 30 sites of ten such defects in three compositions, r²SCAN's search was repeated with up to twice the starts and other random shakes. Of their 55 forms, 51 kept their energy within 0.05 eV. The other four differed by 0.3 to 0.5 eV (20 to 35% of r²SCAN's mean gap), two each way, so a search can miss a lower form. In cells four times as large, relaxed again in r²SCAN at the lower cutoff and with no new search, 55 formation energies moved by 0.13 eV, and 39 levels by 0.12 (root mean squares; both about 9% of that gap). Those of charged added O, of two holes and of two trapped electrons moved by up to 0.5. One lone hole spread further there. At the same structures, 16 r²SCAN levels differed in VASP by 0.04 eV, and 47 formation energies by 0.08 (root mean squares; 3 and 6% of that gap). From each method's conduction edge, 27 two-electron levels of added O, and of N, F or Cl in an O's place, lay on average 0.60 eV higher in r²SCAN than in the RPA with G₀W₀'s edge, and 0.42 higher in HSE06 (20 and 14% of G₀W₀'s gap). DD-PBE0's and HISS's differed from the RPA's by 2 and 4% of it (root mean squares). No energy or level of this defect in an amorphous film was compared with a measurement, so those and their trends with composition are unchecked. We found no sound measured energy of a peroxide of In, Ga or Zn. In crystals, the enthalpies of making Li₂O₂, SrO₂ and BaO₂ from their metals' oxides and O₂ were compared with measured ones, at 298 K and with r²SCAN's harmonic modes. HSE06's were too high by 0.29 eV for each added O (a root mean square; 49% of their size), which misses our bar of 0.2 eV, DD-PBE0's by 49%, HISS's by 41% and r²SCAN's by 27%. HSE06's changes between metals were off by 17% of the measured changes, within our bar of 50%. In crystalline β-Ga₂O₃ a spin resonance is put down to a hole that traps itself on one O, though that is disputed. r²SCAN's search found none there, which is a miss. HSE06's direct relaxation was added after that, and so doesn't count, but traps one, with its level 0.14 eV (3% of the gap) over the valence edge. HSE06's gap of amorphous InGaZnO₄ is 21% under measured ones, and DD-PBE0's and HISS's are 8 to 9% over."], "members": [{"member": "In:Ga:Zn = 1:3:2, cooled at 10 K/ps", "note": "Over 8 of 8 sites, with a standard error of about 0.09.", "HSE06, relaxed": -0.42}, {"member": "In:Ga:Zn = 1:3:6, cooled at 10 K/ps", "note": "Over 8 of 8 sites, with a standard error of about 0.14.", "HSE06, relaxed": -0.49}]}, {"quantity": "the mean over sites of the formation energy at charge +2, in eV", "methods_and_checks": ["Plane-wave PAW DFT in our DFT code, in periodic amorphous cells of about 72 metal atoms that a learned potential quenched and r²SCAN relaxed. r²SCAN found the structures, and the hybrids are single points there. DD-PBE0 has 1/ε∞ of exact exchange, and HISS is a double range-separated hybrid. Each site is an O that was chosen for having the largest share of its cell's highest filled level in r²SCAN. \"HSE06, relaxed\" is no single point, but has each structure converged again in HSE06. At each charge DFT relaxed starting structures about the site. Where a first round of those gave a form of the wanted sort, with an even number of electrons, a learned potential proposed more. The lowest form of that sort was taken, which needn't be the lowest in the cell. Where hops were searched, it then settled, step by step, into any lower minimum that it reaches with its charge kept, either over less than 0.2 eV or, if that minimum is no hop away, by a way no higher than its lowest hop. The film wasn't annealed about it. No atom comes or goes, and charge 0 is the perfect film. At +2 two O are bonded, as a peroxide. The first starts lay within about 3.5 Å of the chosen O, and were followed wherever they relaxed to. At +1 one hole is trapped, within 4.2 Å of the chosen O, and may lie on other atoms. A single hole counts as trapped if two atoms have at least 0.45 of its spin in r²SCAN, by Hirshfeld's moments. r²SCAN tends to spread a hole, and to distort the film too little about it. It may find none where a hybrid would, and the hybrids' single points may bind one too weakly. That, or a missed form, would make the correlation energy U too low. So a hole was also relaxed in HSE06 directly, with the metals pushed back from one O near the defect, and the spin set there. It began from r²SCAN's lowest minimum, or from the form with no hole, and r²SCAN's starts may include its result. In \"HSE06, relaxed\", levels and comparisons between sites take the lower of the two forms, unless that hole went over 4.2 Å away. Where it's over 0.1 eV the lower, those comparisons leave out the other methods' values that involve this charge, as a film's means always do. They leave out those values in every method where HSE06's hole didn't stay at the defect, and r²SCAN's lies over 0.2 eV above one that spread or went elsewhere. A formation energy has the Fermi level at the same method's conduction edge and has Kumagai and Oba's correction for a charge's images. A level (q/q′) is the Fermi level at which those charges' lowest forms tie. Unless they say otherwise, levels are counted from the same method's conduction edge in the perfect cell, with its atoms at rest, so a positive one is in the band. The valence edge is that cell's highest filled level, and a level under it means that the holes would rather be in the band. Two charges' forms may lie at different places, and what is calculated from both then includes the energy of that move. A site that has no such form, as one that traps nothing, has no value. Two sites that lead to one form count once. The methods share their sites, so they can agree on a difference that is only the sites' scatter. At 30 sites of ten such defects in three compositions, r²SCAN's search was repeated with up to twice the starts and other random shakes. Of their 55 forms, 51 kept their energy within 0.05 eV. The other four differed by 0.3 to 0.5 eV (20 to 35% of r²SCAN's mean gap), two each way, so a search can miss a lower form. In cells four times as large, relaxed again in r²SCAN at the lower cutoff and with no new search, 55 formation energies moved by 0.13 eV, and 39 levels by 0.12 (root mean squares; both about 9% of that gap). Those of charged added O, of two holes and of two trapped electrons moved by up to 0.5. One lone hole spread further there. At the same structures, 16 r²SCAN levels differed in VASP by 0.04 eV, and 47 formation energies by 0.08 (root mean squares; 3 and 6% of that gap). From each method's conduction edge, 27 two-electron levels of added O, and of N, F or Cl in an O's place, lay on average 0.60 eV higher in r²SCAN than in the RPA with G₀W₀'s edge, and 0.42 higher in HSE06 (20 and 14% of G₀W₀'s gap). DD-PBE0's and HISS's differed from the RPA's by 2 and 4% of it (root mean squares). No energy or level of this defect in an amorphous film was compared with a measurement, so those and their trends with composition are unchecked. We found no sound measured energy of a peroxide of In, Ga or Zn. In crystals, the enthalpies of making Li₂O₂, SrO₂ and BaO₂ from their metals' oxides and O₂ were compared with measured ones, at 298 K and with r²SCAN's harmonic modes. HSE06's were too high by 0.29 eV for each added O (a root mean square; 49% of their size), which misses our bar of 0.2 eV, DD-PBE0's by 49%, HISS's by 41% and r²SCAN's by 27%. HSE06's changes between metals were off by 17% of the measured changes, within our bar of 50%. In crystalline β-Ga₂O₃ a spin resonance is put down to a hole that traps itself on one O, though that is disputed. r²SCAN's search found none there, which is a miss. HSE06's direct relaxation was added after that, and so doesn't count, but traps one, with its level 0.14 eV (3% of the gap) over the valence edge. HSE06's gap of amorphous InGaZnO₄ is 21% under measured ones, and DD-PBE0's and HISS's are 8 to 9% over."], "members": [{"member": "In:Ga:Zn = 1:3:2, cooled at 10 K/ps", "note": "Over 8 of 8 sites, with a standard error of about 0.12.", "r²SCAN": 3.78, "HSE06": 4.25, "DD-PBE0": 5.24, "HISS": 5.21, "HSE06, relaxed": 4.29}, {"member": "In:Ga:Zn = 1:3:6, cooled at 10 K/ps", "note": "Over 8 of 8 sites, with a standard error of about 0.17.", "r²SCAN": 3.49, "HSE06": 3.97, "DD-PBE0": 4.91, "HISS": 4.88, "HSE06, relaxed": 3.99}], "agreement": {"margin": 0.24, "all methods": {"on_each_member's_sign": {"agree": 2, "disagree": 0}, "on_each_pair's_order": {"agree": 1, "disagree": 0}}, "HSE06 against r²SCAN": {"on_each_member's_sign": {"agree": 2, "disagree": 0}, "on_each_pair's_order": {"agree": 1, "disagree": 0}, "mean_difference": 0.475, "mean_absolute_difference_as_percent_of_the_mean_size": 13.1, "mean_absolute_difference_in_changes_between_members_as_percent_of_their_mean_size": 3.4}, "DD-PBE0 against r²SCAN": {"on_each_member's_sign": {"agree": 2, "disagree": 0}, "on_each_pair's_order": {"agree": 1, "disagree": 0}, "mean_difference": 1.44, "mean_absolute_difference_as_percent_of_the_mean_size": 39.6, "mean_absolute_difference_in_changes_between_members_as_percent_of_their_mean_size": 13.8}, "HISS against r²SCAN": {"on_each_member's_sign": {"agree": 2, "disagree": 0}, "on_each_pair's_order": {"agree": 1, "disagree": 0}, "mean_difference": 1.41, "mean_absolute_difference_as_percent_of_the_mean_size": 38.8, "mean_absolute_difference_in_changes_between_members_as_percent_of_their_mean_size": 13.8}, "HSE06, relaxed against r²SCAN": {"on_each_member's_sign": {"agree": 2, "disagree": 0}, "on_each_pair's_order": {"agree": 1, "disagree": 0}, "mean_difference": 0.505, "mean_absolute_difference_as_percent_of_the_mean_size": 13.9, "mean_absolute_difference_in_changes_between_members_as_percent_of_their_mean_size": 3.4}}}, {"quantity": "the mean over sites of the formation energy at charge +1, in eV", "methods_and_checks": ["Plane-wave PAW DFT in our DFT code, in periodic amorphous cells of about 72 metal atoms that a learned potential quenched and r²SCAN relaxed. r²SCAN found the structures, and the hybrids are single points there. DD-PBE0 has 1/ε∞ of exact exchange, and HISS is a double range-separated hybrid. Each site is an O that was chosen for having the largest share of its cell's highest filled level in r²SCAN. \"HSE06, relaxed\" is no single point, but has each structure converged again in HSE06. At each charge DFT relaxed starting structures about the site. Where a first round of those gave a form of the wanted sort, with an even number of electrons, a learned potential proposed more. The lowest form of that sort was taken, which needn't be the lowest in the cell. Where hops were searched, it then settled, step by step, into any lower minimum that it reaches with its charge kept, either over less than 0.2 eV or, if that minimum is no hop away, by a way no higher than its lowest hop. The film wasn't annealed about it. No atom comes or goes, and charge 0 is the perfect film. At +2 two O are bonded, as a peroxide. The first starts lay within about 3.5 Å of the chosen O, and were followed wherever they relaxed to. At +1 one hole is trapped, within 4.2 Å of the chosen O, and may lie on other atoms. A single hole counts as trapped if two atoms have at least 0.45 of its spin in r²SCAN, by Hirshfeld's moments. r²SCAN tends to spread a hole, and to distort the film too little about it. It may find none where a hybrid would, and the hybrids' single points may bind one too weakly. That, or a missed form, would make the correlation energy U too low. So a hole was also relaxed in HSE06 directly, with the metals pushed back from one O near the defect, and the spin set there. It began from r²SCAN's lowest minimum, or from the form with no hole, and r²SCAN's starts may include its result. In \"HSE06, relaxed\", levels and comparisons between sites take the lower of the two forms, unless that hole went over 4.2 Å away. Where it's over 0.1 eV the lower, those comparisons leave out the other methods' values that involve this charge, as a film's means always do. They leave out those values in every method where HSE06's hole didn't stay at the defect, and r²SCAN's lies over 0.2 eV above one that spread or went elsewhere. A formation energy has the Fermi level at the same method's conduction edge and has Kumagai and Oba's correction for a charge's images. A level (q/q′) is the Fermi level at which those charges' lowest forms tie. Unless they say otherwise, levels are counted from the same method's conduction edge in the perfect cell, with its atoms at rest, so a positive one is in the band. The valence edge is that cell's highest filled level, and a level under it means that the holes would rather be in the band. Two charges' forms may lie at different places, and what is calculated from both then includes the energy of that move. A site that has no such form, as one that traps nothing, has no value. Two sites that lead to one form count once. The methods share their sites, so they can agree on a difference that is only the sites' scatter. At 30 sites of ten such defects in three compositions, r²SCAN's search was repeated with up to twice the starts and other random shakes. Of their 55 forms, 51 kept their energy within 0.05 eV. The other four differed by 0.3 to 0.5 eV (20 to 35% of r²SCAN's mean gap), two each way, so a search can miss a lower form. In cells four times as large, relaxed again in r²SCAN at the lower cutoff and with no new search, 55 formation energies moved by 0.13 eV, and 39 levels by 0.12 (root mean squares; both about 9% of that gap). Those of charged added O, of two holes and of two trapped electrons moved by up to 0.5. One lone hole spread further there. At the same structures, 16 r²SCAN levels differed in VASP by 0.04 eV, and 47 formation energies by 0.08 (root mean squares; 3 and 6% of that gap). From each method's conduction edge, 27 two-electron levels of added O, and of N, F or Cl in an O's place, lay on average 0.60 eV higher in r²SCAN than in the RPA with G₀W₀'s edge, and 0.42 higher in HSE06 (20 and 14% of G₀W₀'s gap). DD-PBE0's and HISS's differed from the RPA's by 2 and 4% of it (root mean squares). No energy or level of this defect in an amorphous film was compared with a measurement, so those and their trends with composition are unchecked. We found no sound measured energy of a peroxide of In, Ga or Zn. In crystals, the enthalpies of making Li₂O₂, SrO₂ and BaO₂ from their metals' oxides and O₂ were compared with measured ones, at 298 K and with r²SCAN's harmonic modes. HSE06's were too high by 0.29 eV for each added O (a root mean square; 49% of their size), which misses our bar of 0.2 eV, DD-PBE0's by 49%, HISS's by 41% and r²SCAN's by 27%. HSE06's changes between metals were off by 17% of the measured changes, within our bar of 50%. In crystalline β-Ga₂O₃ a spin resonance is put down to a hole that traps itself on one O, though that is disputed. r²SCAN's search found none there, which is a miss. HSE06's direct relaxation was added after that, and so doesn't count, but traps one, with its level 0.14 eV (3% of the gap) over the valence edge. HSE06's gap of amorphous InGaZnO₄ is 21% under measured ones, and DD-PBE0's and HISS's are 8 to 9% over."], "members": [{"member": "In:Ga:Zn = 1:3:2, cooled at 10 K/ps", "note": "Over 8 of 8 sites, with a standard error of about 0.08.", "HSE06, relaxed": 2.36}, {"member": "In:Ga:Zn = 1:3:6, cooled at 10 K/ps", "note": "Over 8 of 8 sites, with a standard error of about 0.06.", "HSE06, relaxed": 2.24}]}]}